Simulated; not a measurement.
{"material": "amorphous Ta₇₂Si₂₈ oxide", "nominal_atomic_percent": {"O": 70.24, "Si": 8.33, "Ta": 21.43}, "how_its_cells_were_made": "The learned potential PET-MAD-S 1.6 cooled 6 melts of about 102 atoms (starting temperature 4300 to 4500 K) at 95 to 99 K/ps, with its pressure corrected to DFT's, to 45% of their starting temperature, and then to 300 K in a few ps. VASP, in r²SCAN+rVV10 without spin, then relaxed each glass's atoms and volume at 0 K. Springs kept the hot anions from pairing. So fast a quench leaves more disorder than a real glass has, and the composition may really crystallise or unmix.", "cell": "Number 6 of 6. One cell's values scatter about the glass's.", "atoms_in_the_cell": {"O": 73, "Si": 9, "Ta": 22}, "structure": {"method": "A learned potential's quench, last relaxed in r²SCAN+rVV10 by our DFT code.", "cubic_cell_side_angstrom": 11.419, "positions_angstrom": {"O": [[2.03, 6.18, 0.14], [6.28, 11.23, 0.01], [0.4, 6.16, 8.17], [4.4, 7.48, 11.28], [9.95, 4.27, 8.88], [5.04, 1.85, 0.97], [10.13, 5.76, 5.27], [6.41, 5.94, 10.76], [0.03, 11.15, 4.03], [3.68, 11.08, 0.4], [10.24, 3.35, 3.64], [10.67, 3.38, 6.78], [6.09, 10.87, 3.35], [1.47, 2.68, 8.28], [4.02, 3.63, 8.6], [4.65, 6.47, 8.58], [9.65, 5.53, 2.48], [7.37, 10.31, 6.58], [2.87, 3.74, 2.0], [11.03, 8.21, 6.6], [10.5, 0.03, 1.38], [6.65, 6.96, 6.9], [8.94, 5.21, 11.16], [0.93, 10.6, 11.17], [1.6, 8.84, 4.79], [0.22, 7.08, 3.13], [9.41, 3.15, 1.17], [9.41, 8.46, 2.14], [3.94, 4.68, 11.0], [2.95, 6.76, 3.59], [2.48, 8.49, 1.21], [0.2, 4.15, 1.19], [8.8, 10.91, 10.78], [1.52, 9.64, 7.36], [0.59, 4.34, 10.18], [3.1, 10.01, 3.03], [1.59, 0.72, 2.14], [5.13, 8.28, 5.12], [10.2, 10.99, 6.39], [2.47, 2.6, 10.76], [6.84, 3.78, 0.75], [3.36, 1.71, 3.73], [8.73, 2.59, 10.06], [0.88, 2.42, 4.75], [2.31, 8.5, 10.06], [1.38, 4.67, 6.39], [7.17, 6.29, 1.61], [8.87, 11.2, 4.03], [9.3, 6.94, 7.88], [3.8, 1.18, 7.26], [8.1, 10.69, 1.91], [8.18, 7.14, 4.62], [6.64, 3.95, 8.96], [11.08, 11.07, 9.14], [7.22, 1.16, 4.83], [4.67, 1.2, 9.89], [8.12, 4.54, 6.77], [2.47, 11.33, 8.92], [5.37, 8.42, 2.34], [3.39, 6.63, 6.31], [3.71, 4.13, 4.57], [7.33, 1.65, 2.3], [4.28, 9.28, 7.6], [0.55, 9.55, 2.21], [1.05, 4.96, 3.97], [1.73, 11.38, 5.79], [4.2, 10.69, 5.38], [10.33, 8.96, 4.37], [7.21, 8.87, 0.13], [11.17, 8.47, 9.2], [11.08, 1.94, 10.79], [5.39, 3.38, 2.91], [8.19, 1.64, 7.46]], "Si": [[6.22, 2.66, 1.73], [4.91, 0.63, 11.36], [7.44, 0.41, 3.35], [10.86, 7.44, 8.0], [7.62, 10.45, 0.37], [10.28, 4.05, 2.18], [3.82, 3.18, 3.22], [7.46, 5.22, 0.39], [2.78, 7.58, 11.3]], "Ta": [[5.07, 4.95, 9.54], [9.71, 7.15, 3.47], [2.57, 5.48, 4.99], [4.84, 7.62, 6.93], [3.21, 10.86, 7.01], [8.36, 6.32, 6.38], [10.07, 10.22, 2.77], [8.27, 3.27, 8.35], [1.7, 8.13, 3.1], [6.03, 7.62, 0.83], [2.13, 4.2, 0.27], [1.62, 0.94, 4.12], [10.19, 3.7, 10.87], [0.13, 9.85, 5.74], [11.17, 4.13, 5.1], [0.39, 4.23, 8.13], [4.8, 9.68, 3.9], [8.35, 0.24, 6.1], [3.16, 1.98, 8.95], [10.58, 0.19, 10.89], [2.1, 10.58, 1.31], [1.14, 9.82, 9.25]]}}, "density": {"method": "The volume that VASP's r²SCAN+rVV10 gave after the learned potential's quench.", "known_error": "It was 4% from the measured density (root mean square) in 45 oxide glasses and dense films.", "g_per_cm3": 6.02}, "thermal_conductivity": {"method": "Calculated by the harmonic theory of Allen and Feldman, in r²SCAN+rVV10 without spin, by our plane-wave PAW DFT code. That relaxed the cell's atoms again at its volume, to 0.003 eV/Å, and found its force constants by perturbation theory, at 500 eV and Γ. They were interpolated to 4×4×4 wavevectors, with the long-ranged forces of the Born charges. A mode's diffusivity sums its couplings to the others by the heat flux, and we gave that sum's delta function a Gaussian's standard deviation of 1.2 meV, which is four spacings of the lower half of the modes. The modes have Bose–Einstein statistics, and the structure is frozen at every temperature. Anharmonicity, the long free paths of sound waves, any electrons' heat and a film's interfaces are left out.", "known_error": "It usually reads low, and it failed its check on films. For about 55 bulk oxide glasses at room temperature, it gave a median 0.8 of the measured value, and 0.65 to 1.1 for eight in ten. About a quarter of those were measured as diffusivities, which we multiplied by our own heat capacities. For 19 oxide and nitride films the median was 0.8 too, but that range was 0.5 to 1.6, and it predicted the changes between one laboratory's films no better than assuming none. In–Zn and In–Ga–Zn oxides read 0.45 to 0.75, and no oxide of Hf or Zr could be checked. Other temperatures are nearly unchecked, and the cold values can be much lower still, as Si₃N₄'s was at 100 K.", "at_300_k_w_per_m_k": 0.592, "along_x_y_and_z_at_300_k_w_per_m_k": [0.597, 0.605, 0.574], "by_temperature_w_per_m_k": {"100 K": 0.311, "150 K": 0.415, "200 K": 0.49, "250 K": 0.548, "300 K": 0.592, "400 K": 0.654, "500 K": 0.692, "600 K": 0.717}}, "dielectric_response": {"method": "Perturbation theory in r²SCAN+rVV10 by our DFT code, on a shifted 2×2×2 mesh, with the ions' part from the harmonic modes at Γ. One soft mode can dominate that part in a cell.", "known_error": "These weren't themselves checked against measurements. In 356 oxide cells both constants were a median 2% above those of a method in VASP, whose static constant erred by about 25% against measured oxides. That one was 1.6 to 1.8 times too high for five of nine films with much La or Zr, and only 0.4 to 0.6 of the four highest measured constants, those of Nb₂O₅, SrTa₂O₆, LaLuO₃ and a bismuth borate.", "electronic_dielectric_constant": 3.58, "static_dielectric_constant": 12.6, "mean_born_charges_e": {"O": -2.22, "Si": 3.93, "Ta": 5.78}}, "run_times": ["r²SCAN+rVV10 relaxation, perturbation theory with a field and Allen–Feldman sums in our DFT code (104 atoms): 588 s on 16 vCPUs (AMD EPYC)."]}